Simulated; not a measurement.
{"formula": "Mg4CuIn", "space_group": "C2/c", "property": "relaxed structure and formation energy", "method": {"name": "r²SCAN", "program": "dft", "known_error": "On alloys and other crystals with few anions or none in our tests, it missed measured formation enthalpies by 0.05 eV per atom and volumes by 1.5% on average. Its competing phases and elements may have used any of our builds. Put on one zero, their energies agreed within 0.13 meV per atom in nine of ten, but about one magnetic run in fifty ended in another state."}, "notes": ["A learned potential took the relaxation's first steps, and DFT finished it. No distortion of lower symmetry was looked for, except any that an order of spins or orbitals brings, so the crystal may be unstable against one.", "The hull is built from a list of measured and predicted phases of these elements, in the same method. Most of those were relaxed by a learned potential and then loosely by DFT, which in a few left the potential's cell as it was.", "In our tests the cohesive energies of 22 transition metals missed by 0.4 eV per atom on average, and a compound carries its elements' errors in proportion.", "The states at the Fermi level are averaged over about 0.1 eV.", "A label such as Mg1 counts that element's sites, in the structure's order.", "The formation energy is relative to hcp Mg, fcc Cu and tetragonal In.", "Our list of phases has no other structure of this formula, so none was compared."], "values": {"formation_energy_eV_per_atom": -0.087, "energy_above_hull_meV_per_atom": 26, "cohesive_energy_eV_per_atom": 2.28, "band_gap_eV": 0.0, "states_at_fermi_level_per_eV_per_atom": 0.33, "unenhanced_sommerfeld_coefficient_mJ_per_K2_per_mol_of_atoms": 0.77, "density_g_per_cm3": 3.68, "volume_Å3_per_atom": 20.72, "magnetic_order": "none", "dimensions_of_bonding": 3, "is_polar": false, "nearest_neighbours_Å": {"Cu–Cu": 2.63, "Mg–Cu": 2.64, "Mg–In": 2.96}, "neighbours": {"Mg1": "2 Cu at 2.64 and 2.70 Å, 2 In at 2.96 and 3.02 Å and 8 Mg at 3.09 to 3.46 Å", "Mg2": "2 Cu at 2.73 and 2.75 Å (57° apart), 3 In (1 at 3.05, 1 at 3.11 and 1 at 3.16 Å) and 8 Mg at 3.14 to 3.46 Å", "Cu": "2 Cu at 2.63 Å and 8 Mg at 2.64 to 2.75 Å", "In": "10 Mg at 2.96 to 3.16 Å"}, "lowest_mixture_of_other_formulas": [{"formula": "Mg2Cu", "space_group": "Fddd", "share_of_atoms": 0.5, "formation_energy_eV_per_atom": -0.095, "structure_is_from": "the Materials Project"}, {"formula": "Mg2In", "space_group": "P-62m", "share_of_atoms": 0.5, "formation_energy_eV_per_atom": -0.13, "structure_is_from": "the Materials Project"}], "energy_above_that_mixture_meV_per_atom": 26}, "structure": {"cell": {"a": 8.06, "b": 12.456, "c": 5.257, "beta": 109.62}, "sites": [["Mg", "8f", 0.1103, 0.1737, 0.0603], ["Mg", "8f", 0.2137, 0.4174, 0.3535], ["Cu", "4e", 0, 0.002, 0.25], ["In", "4e", 0, 0.6251, 0.25]], "relaxed_in": "r²SCAN", "before_relaxation": {"source": "a calculated one from the Alexandria database", "space_group": "C2/c", "cell": {"a": 8.244, "b": 12.474, "c": 5.263, "beta": 109.95}, "sites": [["Mg", "8f", 0.112, 0.175, 0.0641], ["Mg", "8f", 0.2167, 0.4149, 0.3528], ["Cu", "4e", 0, 0.0015, 0.25], ["In", "4e", 0, 0.6224, 0.25]]}}, "notes_on_the_results": {"notes": ["The relaxed crystal is itself among the listed phases, one from Alexandria.", "No moments survive from a start with parallel spins."]}, "run_times": {"relaxation_and_ground_state": ["The learned potential PET-MAD, first guess at the structure, which DFT may not use (12 atoms): 9 s on 4 vCPUs (AMD EPYC).", "r²SCAN single point, 2 runs (12 atoms): 14 s (150 k-points, light settings) and 21 s (45 k-points, spin-polarised) on 4 vCPUs (AMD EPYC).", "r²SCAN single point, 2 runs (12 atoms): 11 s (150 k-points, spin-polarised, light settings) and 16 s (384 k-points) on 16 vCPUs (AMD EPYC).", "r²SCAN relaxation, 2 runs (12 atoms): 18 s (175 k-points, 8 steps) and 24 s (384 k-points, 5 steps) on 16 vCPUs (AMD EPYC).", "r²SCAN single point with band energies (12 atoms, 200 k-points, bands at 268 k-points): 16 s on 16 vCPUs (AMD EPYC).", "Together these used 26 vCPU-minutes."]}}